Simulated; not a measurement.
{"formula": "NbRh2Pt", "space_group": "P4/mmm", "property": "orbital make-up of the electronic states", "method": {"name": "r²SCAN, with Löwdin's projections of the states", "program": "our DFT code", "known_error": "In our tests on 61 crystals, our DFT code and VASP agreed within 0.05 eV on a centre and 1 point on a share nine times in ten, but another choice of orbitals often changes a share by 10 to 60% of itself, and typically moves a centre by 0.1 eV, or by 0.3 for an early metal's d and 0.7 for a metal's p."}, "notes": ["Our DFT code projects the states on free atoms' orbitals, made orthogonal by Löwdin's method, and our own script averages over energy, so counts and shares are approximate.", "A shell's centre is the mean energy of the middle 80% of its filled states, over all its element's atoms, and its marks are the means around their 10% and 90% points. Its count includes its share of the bonds, so a formally empty shell has one too.", "Energies are from the Fermi level, and states are counted down to −12 eV, or −17 for Nb 4d. A shell may have gaps between its marks, so its centre is a mean and needn't be a level. Weight in a distant band can pull a mark far out, and the centre too.", "Densities of states are of both spins, and are converged to about 5%, except beside narrow peaks and in dips. Those at the Fermi level are averaged over about 0.1 eV, so beside a steep edge they take in its tail.", "The rest of the states lies in shells that aren't named, such as most elements' outer s, or in no orbital, as between the atoms. Most metals' empty p shells aren't projected on, so their neighbours' counts and shares take in part of that weight.", "These states are calculated without spin–orbit coupling, which would split Pt 5d."], "values": {"filled_shells": {"Nb 4d": {"electrons_per_atom": 4.0, "centre_eV": -3.6, "lower_mark_eV": -6.1, "upper_mark_eV": -1.1}, "Rh 4d": {"electrons_per_atom": 8.2, "centre_eV": -3.08, "lower_mark_eV": -5.6, "upper_mark_eV": -1.0}, "Pt 5d": {"electrons_per_atom": 8.8, "centre_eV": -4.24, "lower_mark_eV": -5.9, "upper_mark_eV": -1.6}}, "states_at_the_fermi_level_per_eV_per_atom": 0.72, "mean_states_per_eV_per_atom_in_ranges_from_the_fermi_level": {"−1.5 to 0 eV": 0.78, "−0.3 to 0 eV": 0.62, "0 to 0.3 eV": 0.57, "0 to 1.5 eV": 0.91}, "shares_at_the_fermi_level_percent": {"Rh 4d": 65, "Pt 5d": 21, "Nb 4d": 10, "the rest": 4}, "states_at_the_fermi_level_per_eV_per_atom_of_its_element": {"Nb 4d": 0.27, "Rh 4d": 0.93, "Pt 5d": 0.61}}, "structure": {"cell": {"a": 3.931, "c": 3.835}, "sites": [["Nb", "1a", 0, 0, 0], ["Rh", "2e", 0, 0.5, 0.5], ["Pt", "1c", 0.5, 0.5, 0]], "relaxed_in": "r²SCAN", "starting_structure": "a calculated one from the Open Quantum Materials Database"}, "ground_state": {"method": "r²SCAN", "program": "our DFT code", "energy_above_hull_meV_per_atom": 0, "magnetic_order": "none"}, "notes_on_the_results": {"notes": ["Within 1.5 eV of the Fermi level the density of states, per eV and atom and averaged over about 0.1 eV, is highest (1.56) at +1.05 eV. Within 1.5 eV of the Fermi level it is lowest (0.26) at +0.45 eV."]}, "run_times": {"this_property": ["Our DFT code, r²SCAN single point with density of states (4 atoms, 9×9×9 k-mesh, 17×17×17 k-mesh for the density of states): 21 s on 4 vCPUs (AMD EPYC)."]}}